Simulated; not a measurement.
{"formula": "Mg2PN3", "space_group": "Cmc2_1", "property": "point defect", "of": {"defect": "Nd on Mg's site"}, "method": {"name": "r²SCAN supercell at one k-point, searched from several starting structures in PBEsol, corrected for its size, and set against HSE06's band edges, with the 4f electrons of Nd held in the core, as many as Nd³⁺ has", "program": "VASP 6.6.1, with our DFT code for the band edges and the permittivity, and pydefect 0.10.1 for the correction", "known_error": "This sort of defect wasn't checked systematically, but donors' levels deeper than 0.1 eV were 0.4 eV from measured ones on average, and anion vacancies' 0.6 eV; any level at which the 4f shell of Nd gains or loses an electron is missing, and so is any charge that needs one; formation energies were 0.5 eV off for Schottky and Frenkel pairs, nearly all in halides, and a like calculation of neutral oxygen vacancies was 0.8 eV off."}, "notes": ["Charges from +1 to −3 were calculated, in a supercell of 72 atoms whose images lie 9.7 Å apart. There, at one mean-value k-point, away from Γ, VASP relaxed 17 defect structures with PBEsol, and then, with r²SCAN, the best at each charge that the defect held. A relaxation stops, often at its first step in the second functional, once it is predicted to gain under 4 meV more in the first or 8 meV in the second, and that gain is counted. One that runs out of steps may have up to 50 meV left. The size correction (after Kumagai and Oba) uses a static permittivity of 7.4 to 12.8 by axis.", "The remaining notes are on the crystal's structure and ground state.", "The gap in r²SCAN is typically 20 to 30% too narrow, by our tests."], "caution": "Some of these results are doubtful; see the notes after them.", "structure": {"cell": {"a": 9.723, "b": 5.653, "c": 4.708}, "sites": [["Mg", "8b", 0.1633, 0.1662, 0], ["P", "4a", 0, 0.338, 0.478], ["N", "4a", 0, 0.3901, 0.1236], ["N", "8b", 0.1405, 0.1968, 0.5498]], "relaxed_in": "r²SCAN", "starting_structure": "a calculated one from the Materials Project"}, "values": {"host_band_gap_eV": 5.06, "stable_charges": [1, 0, -1, -3], "transition_levels": [{"charges": "+1/0", "above_valence_band_eV": 4.03, "below_conduction_band_eV": 1.03}, {"charges": "0/-1", "above_valence_band_eV": 4.1, "below_conduction_band_eV": 0.96}, {"charges": "-1/-3", "above_valence_band_eV": 4.93, "below_conduction_band_eV": 0.13}], "formation_energy_with_fermi_level_at_valence_band_top_eV": {"+1": -0.15, "0": 3.88, "-1": 7.99, "-2": 13.22, "-3": 17.84}, "formation_energy_with_fermi_level_in_mid_gap_eV": 2.38, "growth_for_these_energies": {"favours_the_defect": "most", "chemical_potentials_from_elements_at_0_K_eV": {"Nd": -2.15, "Mg": -1.11}, "in_equilibrium_with": ["N₂ gas at 1000 K and 1 bar", "solid NdN from the Materials Project", "solid NdP from the Materials Project"]}, "unpaired_electrons_outside_4f_shells": {"+1": 0, "0": 1, "-1": 0, "-3": 0}, "capture_of_a_carrier": {"charge_before": 0, "captures": "hole", "zero_phonon_line_eV": 4.03, "relaxation_energy_eV": 0.84, "mean_phonon_energy_meV": 78, "huang_rhys_factor": 10.9, "classical_barrier_to_nonradiative_capture_eV": 3.03, "emission_peak_if_radiative_eV": 3.19, "emission_width_at_300_K_eV": 0.63}}, "ground_state": {"method": "r²SCAN", "program": "our DFT code", "energy_above_hull_meV_per_atom": 0, "magnetic_order": "none"}, "notes_on_the_results": {"notes": ["Aligned by the mean electrostatic potential, HSE06's valence-band top lies 0.64 eV below r²SCAN's, and its conduction-band bottom 0.12 eV above r²SCAN's, whose gap is 4.30 eV with the supercell's settings. Unless it is said below, a deep level stays put while those edges move, so its depth changes by that edge's shift.", "The level (−1/−3) takes more than one electron at once (negative U), and there the charge −2 lies 0.30 eV higher.", "At a charge of +1, it has 5 N at 2.26 to 2.53 Å, where Mg had 5 N at 2.07 to 2.60 Å. At a charge of 0, with one unpaired electron and 71% of the atoms' spin on one Nd, it has 5 N at 2.29 to 2.60 Å, where Mg had 5 N at 2.07 to 2.60 Å. At a charge of −1, it has 5 N at 2.30 to 2.62 Å and 1 P at 2.70 Å, where Mg had 5 N at 2.07 to 2.60 Å. At a charge of −3, it has 5 N at 2.39 to 2.65 Å and 2 P at 2.69 Å, where Mg had 5 N at 2.07 to 2.60 Å.", "At a charge of 0 the defect can capture a hole from the valence-band top, which frees 4.03 eV. The atoms then move, by 2.2 amu^½ Å in mass-weighted distance, and give 0.84 eV to phonons, so the emission peaks at 3.19 eV. Of that relaxation, 0.30 eV is the correction for the cell's size, mostly for the ions' polarisation beyond it. The motion and its forces are only those within the cell. By the forces that set off that motion, the phonons' mean energy is 78 meV, and so the Huang–Rhys factor is 11. That makes the band 0.60 eV wide at half its height in the cold, and 0.63 eV at 300 K. The two states' parabolas cross 3.0 eV up, which is the classical barrier to capture without light. Any error in HSE06's gap passes into these energies. Stiff modes rule the phonons' mean energy, so the Huang–Rhys factor is a lower bound. This isn't the light of a transition within Nd's own d or f shells, which wasn't calculated. In our tests in GaN, this method's emission peaks were 0.15 to 0.9 eV too low.", "The 4f electrons of Nd are held in the core, so any band edge, level or trapping that they would bring is left out. That near the conduction-band bottom, and at so high a charge, (−1/−3) may not lie in the gap at all, given the error of the correction for the cell's size.", "N₂ is taken as no richer than at 1000 K and 1 bar, and all else is at 0 K. With the Fermi level less than 0.15 eV above the valence-band top its energy is below zero, so it would form until it had pushed the Fermi level back.", "The charge 0 is stable by only 0.03 eV, which is within this method's error, so it may not be stable at all. Only the nearest neighbours are listed, so longer bonds may be left out. HSE06 often makes so wide a gap too narrow, by a few tenths of an eV or, in the widest, by over 2 eV, so levels may lie further from one edge or both than is given, and one just inside the true gap may be missed. The edges' error also passes into the formation energies of charged states, and of those with a shallow or localised carrier."]}, "run_times": {"this_property": ["Our DFT code, r²SCAN single point (12 atoms, 72 k-points): 4 s on 4 vCPUs (AMD EPYC).", "Our DFT code, HSE06 single point with band energies (12 atoms, 48 k-points, bands at 5 k-points): 20 s on 16 vCPUs (AMD EPYC).", "Our DFT code, r²SCAN single point with band energies (12 atoms, 126 k-points, bands at 4 k-points): 8 s on 4 vCPUs (AMD EPYC).", "Our DFT code, r²SCAN DFPT Γ-point phonons, permittivity and Born charges with their ground state (12 atoms, 72 k-points, further k-points of its own for the field's response): 19 s on 16 vCPUs (Intel Xeon).", "pydefect, finite-size charge corrections, 20 runs: 2 s each on 4 vCPUs (AMD EPYC), summing to 40 s.", "Its runs, timed or not, include those on the perfect crystal, and any on an element, but not those behind its hull of competing phases."]}}